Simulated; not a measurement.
{"formula": "Pb2RuF8", "space_group": "C2/m", "property": "relaxed structure and formation energy", "method": {"name": "r²SCAN", "program": "dft", "known_error": "On oxides and halides in our tests, it missed measured formation enthalpies by 0.07 eV per atom and volumes by 1% on average. Its competing phases and elements may have used any of our builds. Put on one zero, their energies agreed within 0.13 meV per atom in nine of ten, but about one magnetic run in fifty ended in another state."}, "notes": ["A learned potential took the relaxation's first steps, and DFT finished it. No distortion of lower symmetry was looked for, except any that an order of spins or orbitals brings, so the crystal may be unstable against one.", "The values with spin–orbit coupling rest on a further run, with no atom moved and the spins started along c. All the others leave it out. In our tests on four compounds of Pb, formation energies lay 0.12 eV per atom below measured enthalpies on average without the coupling, and 0.03 below with it.", "The hull is built from a list of measured and predicted phases of these elements, in the same method. Most of those were relaxed by a learned potential and then loosely by DFT, which in a few left the potential's cell as it was.", "In our tests the cohesive energies of 22 transition metals missed by 0.4 eV per atom on average, and a compound carries its elements' errors in proportion.", "Without spin–orbit coupling, which lowers free atoms of Tl, Pb, Bi and Po, the cohesive energy is too high.", "A label such as F1 counts that element's sites, in the structure's order.", "The formation energy is relative to fcc Pb, hcp Ru and F₂ molecules.", "Our list of phases has no other structure of this formula, so none was compared.", "Its gap is called direct or indirect in the zone of the magnetic cell, which is twice as large as the crystal's primitive cell and folds its bands.", "The magnetic orders were compared without spin–orbit coupling, which is strong on Ru, and can change which is lowest.", "r²SCAN can choose the wrong magnetic order, or give one to a crystal that really has none."], "caution": "Some of these results are doubtful; see the notes after them.", "values": {"formation_energy_eV_per_atom": -2.337, "energy_above_hull_meV_per_atom": 0, "cohesive_energy_eV_per_atom": 4.06, "band_gap_eV": 0.86, "gap_is_direct": true, "least_direct_gap_eV": 0.86, "density_g_per_cm3": 6.21, "volume_Å3_per_atom": 16.22, "magnetic_order": "antiferromagnetic", "kind_of_order_is_decided_in_this_method": false, "net_moment_μB_per_formula_unit": 0.0, "formation_energy_with_spin_orbit_eV_per_atom": -2.268, "band_gap_with_spin_orbit_eV": 0.81, "dimensions_of_bonding": 3, "is_polar": false, "nearest_neighbours_Å": {"Ru–F": 1.86, "Pb–F": 2.35}, "neighbours": {"Pb": "8 F at 2.35 to 2.82 Å [distorted PbF₈ triangular dodecahedron]", "Ru": "6 F (2 at 1.86 and 4 at 1.96 Å) [RuF₆ octahedron]", "F1": "1 Ru at 1.86 Å and 1 Pb at 2.66 Å (Ru–F–Pb 158°)", "F2": "3 Pb (1 at 2.35, 1 at 2.43 and 1 at 2.54 Å)", "F3": "1 Ru at 1.96 Å and 2 Pb at 2.49 and 2.82 Å"}, "shortest_distances_of_other_pairs_Å": {"Pb–Pb": 3.82, "Pb–Ru": 3.87}, "lowest_mixture_of_other_formulas": [{"formula": "PbRuF6", "space_group": "C2", "share_of_atoms": 0.727, "formation_energy_eV_per_atom": -2.233, "structure_is_from": "Alexandria"}, {"formula": "PbF2", "space_group": "Fm-3m", "share_of_atoms": 0.273, "formation_energy_eV_per_atom": -2.557, "structure_is_from": "the Materials Project"}], "energy_above_that_mixture_meV_per_atom": -16}, "structure": {"cell": {"a": 10.457, "b": 7.613, "c": 4.758, "beta": 109.58}, "sites": [["Pb", "4i", 0.3435, 0, 0.6475], ["Ru", "2a", 0, 0, 0], ["F", "4i", 0.1136, 0, 0.7701], ["F", "4i", 0.418, 0, 0.1903], ["F", "8j", 0.1193, 0.1794, 0.2524]], "relaxed_in": "r²SCAN", "before_relaxation": {"source": "a calculated one from the Alexandria database", "space_group": "C2/m", "cell": {"a": 10.565, "b": 7.712, "c": 4.841, "beta": 109.63}, "sites": [["Pb", "4i", 0.3445, 0, 0.6496], ["Ru", "2a", 0, 0, 0], ["F", "4i", 0.1146, 0, 0.7721], ["F", "4i", 0.4169, 0, 0.1925], ["F", "8j", 0.1206, 0.1783, 0.255]]}}, "notes_on_the_results": {"notes": ["The lowest orders that were compared lie within 1 meV per magnetic atom of each other, so in this method the crystal would order only below about 10 K, if at all, unless other pairs of spins couple more strongly.", "Through its 8 F, Pb shares edges with 4 Pb and 1 Ru, and corners with 2 Pb and 3 Ru. Through its 6 F, Ru shares edges with 2 Pb, and corners with 6 Pb.", "The relaxed crystal is itself among the listed phases, one from Alexandria.", "The magnetic order is undecided, since the lowest states are too close to rank with confidence.", "The gap depends on the order: in r²SCAN and on the same k-points, another state, with a net moment of 2.0 μB per formula unit, has a gap that is 0.16 eV narrower.", "Without a U, the gap in r²SCAN of a compound with moments on an open d shell can be several times too narrow."]}, "run_times": {"relaxation_and_ground_state": ["The learned potential PET-MAD, first guess at the structure, which DFT may not use (11 atoms): 11 s on 4 vCPUs (Intel Xeon).", "r²SCAN single point, 6 runs (11 atoms): from 14 s (120 k-points, light settings) to 22 s (144 k-points, spin-polarised, light settings) on 4 vCPUs (Intel Xeon), summing to 2.0 min.", "r²SCAN single point, 6 runs (spin-polarised): from 4 s (22 atoms, 63 k-points, light settings) to 31 s (22 atoms, 72 k-points, light settings) on 16 vCPUs, summing to 73 s.", "r²SCAN relaxation, 3 runs (spin-polarised): from 15 s (11 atoms, 224 k-points, 2 steps) to 31 s (22 atoms, 112 k-points, 2 steps) on 16 vCPUs (Intel Xeon), summing to 71 s.", "r²SCAN single point with band energies, 3 runs (22 atoms, spin-polarised): from 9 s (45 k-points, bands at 12 k-points) to 94 s (112 k-points, bands at 215 k-points) on 16 vCPUs, summing to 2.1 min.", "r²SCAN+SOC single point with band energies (22 atoms, 45 k-points, bands at 12 k-points): 1.9 min on 16 vCPUs (Intel Xeon).", "Together these used 1.9 vCPU-hours."]}}